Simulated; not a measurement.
{"formula": "Dy2O3", "space_group": "Ia-3", "property": "point defect", "of": {"defect": "B on O's site"}, "method": {"name": "DD-RSH-CAM supercell at one k-point, with the atoms relaxed from where r²SCAN left them after a search in PBEsol, and corrected for its size, with r²SCAN's changes of energy in a larger supercell of 160 atoms", "program": "VASP 6.6.1, with our DFT code for the band gap and the permittivities, and pydefect 0.10.1 for the correction", "known_error": "This sort of defect wasn't checked systematically, but donors' levels deeper than 0.1 eV were 0.4 eV from measured ones on average, and anion vacancies' 0.2 eV; those tests had no larger supercell and no relaxation in the hybrid. This method failed a later check on impurities of many sorts, though it would have passed without the cases in Ge. It missed 6 of 24 measured levels, and we allowed at most a fifth. With each missed one put at a band edge, it was off by 19% of the gap on average, and a guess of mid-gap by 28%. That leaves out 82 more, which it hadn't settled or hadn't been run for. Of the 17 in hosts other than Ge it missed 3, and was off by 14%, against that guess's 25%."}, "notes": ["The remaining notes are on the crystal's structure and ground state.", "Dy is calculated as trivalent, with its 4f electrons held in the core, so their moment and levels are left out. Its PAW file is pslibrary's, regenerated with an added f projector that was set by agreement with VASP.", "The gap in r²SCAN is usually too narrow, but the 4f levels that are left out, above all Pr's and Tb's, can really lie inside a wide gap, and make the real one narrower still."], "caution": "Some of these results are doubtful; see the notes after them.", "values": {"host_band_gap_eV": 6.91, "stable_charges": [3, 2, 0, -1, -2, -3], "further_charges_may_be_stable": true, "transition_levels": [{"charges": "+3/+2", "above_valence_band_eV": 4.67, "below_conduction_band_eV": 2.24}, {"charges": "+2/0", "above_valence_band_eV": 5.37, "below_conduction_band_eV": 1.54}, {"charges": "0/-1", "above_valence_band_eV": 5.42, "below_conduction_band_eV": 1.49}, {"charges": "-1/-2", "above_valence_band_eV": 6.33, "below_conduction_band_eV": 0.58}, {"charges": "-2/-3", "above_valence_band_eV": 6.34, "below_conduction_band_eV": 0.57}], "capture_of_a_carrier": {"charge_before": 2, "captures": "hole", "zero_phonon_line_eV": 4.67, "relaxation_energy_eV": 0.94, "mean_phonon_energy_meV": 57, "huang_rhys_factor": 16.5, "classical_barrier_to_nonradiative_capture_eV": 3.68, "emission_peak_if_radiative_eV": 3.73, "emission_width_at_300_K_eV": 0.61}}, "structure": {"cell": {"a": 10.598}, "sites": [["Dy", "8a", 0, 0, 0], ["Dy", "24d", 0.2825, 0, 0.25], ["O", "48e", 0.0986, 0.141, 0.6295]], "relaxed_in": "r²SCAN", "starting_structure": "a calculated one from the Materials Project"}, "ground_state": {"method": "r²SCAN", "program": "our DFT code", "energy_above_hull_meV_per_atom": 0, "magnetic_order_without_4f_moments": "none"}, "notes_on_the_results": {"notes": ["Charges from +3 to −3 were calculated, in a supercell of 80 atoms whose images lie 10.6 Å apart. There, at one mean-value k-point, away from Γ, VASP relaxed 61 defect structures with PBEsol, and then, with r²SCAN, the best at each charge that the defect held. A relaxation stops, often at its first step in the second functional, once it is predicted to gain under 4 meV more in the first or 8 meV in the second, and that gain is counted. One that runs out of steps may have up to 50 meV left. The size correction (after Kumagai and Oba) uses a static permittivity of 12.8.", "VASP then relaxed the perfect cell and seven of the defect's structures in DD-RSH-CAM, on the same lattice. The perfect cell's atoms moved by up to 0.02 Å, which gained 0.08 eV, and the defect's structures were given the same moves beforehand. The valence-band top is the perfect cell's highest level, moved by r²SCAN's step from its k-point to the true top. The gap of 6.91 eV is DD-RSH-CAM's by our DFT code on r²SCAN's structure, plus the 0.02 eV by which relaxing widened it at the cell's k-point. The 4f electrons of Dy are held in the core, so any band edge, level or trapping that they would bring is left out. DD-RSH-CAM's share of exact exchange falls from 100% at short range to 26% at long range, which is the inverse of the crystal's electronic permittivity, and is half way between at 0.4 Å.", "With r²SCAN, VASP also relaxed the states that are stable or nearly so in a larger supercell, of 160 atoms whose images lie 15.0 Å apart, and corrected them likewise. That changed their energies by +0.09 eV at +3, +0.06 eV at +2, +0.03 eV at +1, −0.04 eV at 0, −0.01 eV at −1, +0.01 eV at −2 and +0.06 eV at −3. DD-RSH-CAM wasn't run in that cell, and its energies at those charges are given the same changes.", "As the Fermi level rises through the gap, the defect's charge goes from +3 to +2, then 0, then −1, then −2, then −3. (+3/+2) lies 4.67 eV above the valence-band top and 2.24 eV below the conduction-band bottom. (+2/0) lies 5.37 eV above the valence-band top and 1.54 eV below the conduction-band bottom. It takes more than one electron at once (negative U), and there the charge +1 lies 0.18 eV higher. (0/−1) lies 5.42 eV above the valence-band top and 1.49 eV below the conduction-band bottom. (−1/−2) lies 6.33 eV above the valence-band top and 0.58 eV below the conduction-band bottom. (−2/−3) lies 6.34 eV above the valence-band top and 0.57 eV below the conduction-band bottom.", "Counting from the valence-band top, the study from r²SCAN's energies, in HSE06's gap of 5.5 eV, has (+3/+2) at 3.46 eV; (+2/0) at 4.07 eV; (0/−1) at 4.37 eV; (−1/−2) at 5.19 eV; (−2/−3) at 5.32 eV. That puts (+3/+2) 2.03 eV, (+2/0) 1.41 eV, (0/−1) 1.12 eV, (−1/−2) 0.29 eV and (−2/−3) 0.17 eV below HSE06's conduction-band bottom.", "At a charge of −3, it has 4 Dy at 2.28 to 2.52 Å, where O had 4 Dy at 2.26 to 2.31 Å, and lies 0.4 Å off the site. At a charge of −2, with one unpaired electron and 53% of the atoms' spin on one B and one Dy, it has 4 Dy at 2.30 to 2.52 Å, where O had 4 Dy at 2.26 to 2.31 Å, and lies 0.3 Å off the site. At a charge of −1, it has 1 O at 1.61 Å and 1 Dy at 2.43 Å, where O had 4 Dy at 2.26 to 2.31 Å (of which 3 Dy are now 2.66 to 4.05 Å away), and lies 1.7 Å off the site. At a charge of 0, with one unpaired electron and 34% of the atoms' spin on one B, it has 1 O at 1.50 Å, where O had 4 Dy at 2.26 to 2.31 Å (of which 4 Dy are now 2.49 to 4.07 Å away), and lies 1.7 Å off the site. At a charge of +2, with one unpaired electron and 59% of the atoms' spin on two Dy, it has 2 O at 1.40 Å, where O had 4 Dy at 2.26 to 2.31 Å (of which 4 Dy are now 2.63 to 4.76 Å away), and lies 2.3 Å off the site.", "The defect's own relaxation in DD-RSH-CAM gained 0.09 eV at +3, 0.13 eV at +2, 0.12 eV at +1, 0.06 eV at 0, 0.06 eV at −1, 0.05 eV at −2 and 0.06 eV at −3.", "At a charge of +2 the defect can capture a hole from the valence-band top, which frees 4.67 eV. The atoms then move, by 2.6 amu^½ Å in mass-weighted distance, and give 0.94 eV to phonons, so the emission peaks at 3.73 eV. Of that relaxation, 0.38 eV is the correction for the cell's size, mostly for the ions' polarisation beyond it. The motion and its forces are only those within the cell. By the forces that set off that motion, the phonons' mean energy is 57 meV, and so the Huang–Rhys factor is 17. That makes the band 0.55 eV wide at half its height in the cold, and 0.61 eV at 300 K. The two states' parabolas cross 3.7 eV up, which is the classical barrier to capture without light. Any error in DD-RSH-CAM's gap passes into these energies. Stiff modes rule the phonons' mean energy, so the Huang–Rhys factor is a lower bound. This hybrid's light wasn't checked against measurement.", "No charge more positive than +3 was calculated, though it may reach one, so a level may be missing. At a charge of +2 it has moved so far that it is really an interstitial beside a vacancy. Only the nearest neighbours are listed, so longer bonds may be left out.", "The charge −2 is stable by only 0.01 eV, which is within this method's error, so it may not be stable at all. In our tests on nine oxides of Zn, Cd or main-group metals, DD-RSH-CAM's gap was always wider than the measured one, by 0.7 eV on average. So this gap may be too wide, and levels may lie nearer one edge or both than is given.", "The functionals r²SCAN, HSE06 and DD-RSH-CAM agree that this defect can turn positive (a donor level) or negative (an acceptor level), but not on its charges: in r²SCAN and DD-RSH-CAM it is stable at a charge of +3, +2, 0, −1, −2 and −3; in HSE06 at +3, +2, 0, −1 and −3. A level counts here however deep it is, and needn't dope the crystal. Further charges may be stable in each. Of the levels that can be compared, (+3/+2) differs most: r²SCAN, HSE06 and DD-RSH-CAM put it 63%, 66% and 68% of the way up their gaps, and differ by 5% of the gap. These results aren't independent: each hybrid starts from r²SCAN's structures and spins and tries no other charge, and r²SCAN takes HSE06's band edges.", "The remaining notes are on the crystal's structure and ground state.", "Only estimates put some other structures of this formula higher, so one may still be lower. They rest partly on a stored DFT result in VASP's r²SCAN+rVV10, shifted by a fit to the scale of our DFT code's r²SCAN, and partly on a structure that a learned potential relaxed, and DFT didn't."]}, "run_times": {"this_property": ["Our DFT code, r²SCAN DFPT permittivity and Born charges with their ground state (40 atoms, 3×3×3 k-mesh): 87 s on 16 vCPUs (AMD EPYC).", "Our DFT code, RPA@r²SCAN dielectric matrix at one q-point with its ground state (40 atoms, 1 k-point, 2,483 empty bands, 100 eV screening cutoff): 50 s on 16 vCPUs (AMD EPYC).", "Our DFT code, DD-RSH-CAM single point (40 atoms, 2×2×2 k-mesh): 90 s on 16 vCPUs (AMD EPYC).", "Our DFT code, DD-RSH-CAM's screened stand-in single point with band energies (40 atoms, 2×2×2 k-mesh, bands at 2 k-points): 3.1 min on 16 vCPUs (AMD EPYC).", "Our DFT code, r²SCAN single point (40 atoms, 3×3×3 k-mesh): 10 s on 4 vCPUs (AMD EPYC).", "Our DFT code, HSE06 single point with band energies (40 atoms, 2×2×2 k-mesh, bands at 2 k-points): 2.6 min on 16 vCPUs (AMD EPYC).", "Our DFT code, r²SCAN single point with band energies (40 atoms, 32 k-points, bands at 4 k-points): 18 s on 4 vCPUs (AMD EPYC).", "Our DFT code, r²SCAN DFPT Γ-point phonons, permittivity and Born charges with their ground state (40 atoms, 3×3×3 k-mesh): 9.3 min on 16 vCPUs (AMD EPYC).", "pydefect, finite-size charge corrections, 78 runs: 2 to 4 s each on 4 vCPUs (AMD EPYC), summing to 3.1 min.", "Its runs, timed or not, include those on the perfect crystal, and the semilocal search for the defect's structures."]}}